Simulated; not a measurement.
{"formula": "Mn3NiN", "space_group": "Pm-3m", "property": "altermagnetism and spin splitting", "method": {"name": "r²SCAN", "program": "dft", "known_error": "Its classing of a given order agreed with a second analysis for all 137 antiferromagnets in our tests, so it is as sure as the calculated order and structure."}, "notes": ["The remaining notes are on the crystal's structure and ground state.", "r²SCAN can give a metal moments that are too large, or that the real one lacks, and can choose the wrong order.", "r²SCAN's large moments on Mn made several metals' volumes over 5% too large in our tests."], "caution": "The crystal's structure or ground state is in some doubt; see the notes after the results.", "structure": {"cell": {"a": 3.88}, "sites": [["Mn", "3c", 0, 0.5, 0.5], ["Ni", "1a", 0, 0, 0], ["N", "1b", 0.5, 0.5, 0.5]], "relaxed_in": "r²SCAN", "starting_structure": "a measured one from the Crystallography Open Database"}, "values": {"is_altermagnet": false, "largest_spin_moment_within_a_sphere_μB": 3.08}, "ground_state": {"method": "r²SCAN", "program": "dft", "energy_above_hull_meV_per_atom": 53, "magnetic_order": "antiferromagnetic"}, "notes_on_the_results": {"notes": ["In the calculated order, spins are opposed in 2/3 of the Mn–Mn pairs at 2.74 Å and in 1/3 at 3.88 Å. The real crystal's pattern can be another.", "It isn't an altermagnet, since a translation takes one spin's atoms to the other's, which makes the two spins' bands the same at every k-point. None of the orders that were searched is one.", "The remaining notes are on the crystal's structure and ground state.", "In its magnetic order, a distortion strains the crystal by up to 0.8% and shifts atoms by up to 0.06 Å, which is averaged out in the structure that is given."]}}